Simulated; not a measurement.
{"formula": "BaSrNi3", "space_group": "P3m1", "property": "magnetic moments under pressure", "method": {"name": "r²SCAN+rVV10, from cells of slightly less and more volume with the shape and atoms relaxed, at 0 K", "program": "dft", "known_error": "In our tests of r²SCAN on three strongly magnetic metals, the net moment's fall with pressure was within 12% of the measured one in two of them, but three times too small in YFe₂, and in 29 crystals whose d ln m/d ln V was 1 or more, another meta-GGA found no magnetic order in half, and typically differed by a factor of two in the rest."}, "notes": ["Its molecules, chains or layers are only weakly bound to one another, so the modulus, and any slope per GPa, is rough."], "caution": "The crystal's structure or ground state is in some doubt; see the notes after the results.", "structure": {"cell": {"a": 4.097, "c": 8.905}, "sites": [["Ba", "1a", 0, 0, 0], ["Sr", "1b", "1/3", "2/3", 0.4537], ["Ni", "1a", 0, 0, 0.6895], ["Ni", "1b", "1/3", "2/3", 0.7598], ["Ni", "1c", "2/3", "1/3", 0.7192]], "relaxed_in": "r²SCAN+rVV10", "starting_structure": "a calculated one from the Open Quantum Materials Database"}, "values": {"log_moment_slope_with_log_volume": 0.71, "hydrostatic_bulk_modulus_GPa": 33.1}, "ground_state": {"method": "r²SCAN+rVV10", "program": "dft", "energy_above_hull_meV_per_atom": 5, "magnetic_order": "ferromagnetic", "kind_of_order_is_decided_in_this_method": false}, "notes_on_the_results": {"notes": ["With 2% less and more volume (steps of 0.02 in ln V), and the shape and atoms relaxed, in the same magnetic order, the pressure changes by +0.70 and −0.63 GPa, which is a bulk modulus of 33.1 GPa. Each 1% of volume changes a by 0.19% and c by 0.62%.", "The integral of the spin density's size, which is 0.23 μB per atom, changes by −1.29% when squeezed and by +1.56% when stretched, so d ln m/d ln V is 0.71. The net moment changes by −0.014 and +0.011 μB per formula unit.", "The remaining notes are on the crystal's structure and ground state.", "The magnetic order is undecided, since the lowest states are too close to rank with confidence. DFT often gives a metal weak moments that the real one lacks, so this one's may not be real."]}, "run_times": {"this_property": ["r²SCAN+rVV10 relaxation in a fixed cell, 5 runs (5 atoms, 882 k-points, spin-polarised): from 24 s (1 step) to 51 s (4 steps) on 16 vCPUs (AMD EPYC), summing to 3.2 min."]}}